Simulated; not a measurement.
{"formula": "Ca2ScSbO6", "space_group": "P2_1/c", "property": "point defect", "of": {"defect": "Sc vacancy"}, "method": {"name": "HSE06 supercell at one k-point, with the atoms held where r²SCAN left them after a search in PBEsol, and corrected for its size", "program": "VASP 6.6.1, with our DFT code for the band gap and the permittivities, and pydefect 0.10.1 for the correction", "known_error": "This sort of defect wasn't checked systematically, but donors' levels deeper than 0.1 eV were 0.3 eV from measured ones on average, and anion vacancies' 0.5 eV; it binds localised holes less deeply than our study in r²SCAN, by up to 2 eV in the widest gaps."}, "notes": ["Charges from +3 to −3 were calculated, in a supercell of 80 atoms whose images lie 11.0 Å apart. There, at one mean-value k-point, away from Γ, VASP relaxed 59 defect structures with PBEsol, and then, with r²SCAN, the best at each charge that the defect held. A relaxation stops, often at its first step in the second functional, once it is predicted to gain under 4 meV more in the first or 8 meV in the second, and that gain is counted. One that runs out of steps may have up to 50 meV left. The size correction (after Kumagai and Oba) uses a static permittivity of 16 to 21 by axis.", "VASP then ran HSE06 on seven of the defect's structures and on the perfect cell, with the atoms held. Those are the states that were stable in r²SCAN or might become so, and the hybrid hasn't tested any other charge. The valence-band top is the perfect cell's highest level, moved by r²SCAN's step from its k-point to the true top, and the gap of 5.8 eV is HSE06's by our DFT code. These values leave out spin–orbit coupling, which hardly changes the ground state's gap.", "The remaining notes are on the crystal's structure and ground state.", "The gap in r²SCAN is typically 20 to 30% too narrow, by our tests."], "caution": "Some of these results are doubtful; see the notes after them.", "structure": {"cell": {"a": 5.49, "b": 5.643, "c": 9.582, "beta": 124.96}, "sites": [["Ca", "4e", 0.2624, 0.05, 0.7497], ["Sc", "2a", 0, 0, 0], ["Sb", "2d", 0.5, 0, 0.5], ["O", "4e", 0.1615, 0.0329, 0.2574], ["O", "4e", 0.2583, 0.6974, 0.049], ["O", "4e", 0.3582, 0.211, 0.0519]], "relaxed_in": "r²SCAN", "starting_structure": "a calculated one from the Materials Project"}, "values": {"stable_charges": null, "transition_levels": null}, "ground_state": {"method": "r²SCAN", "program": "our DFT code", "energy_above_hull_meV_per_atom": 0, "magnetic_order": "none"}, "notes_on_the_results": {"notes": ["Its levels in HSE06 aren't settled, since not every run finished soundly.", "Counting from the valence-band top, the study from r²SCAN's energies, in the same gap, has (+3/+1) unsettled at 1.06 eV; (+1/−2) unsettled at 1.43 eV; (−2/−3) at 1.94 eV. That study's energy at a charge of −2 isn't plain r²SCAN's, whose self-interaction tends to spread a carrier. The trapped hole's energy is taken from its orbital, as calculated in the same structure without that carrier.", "These further numbers aren't settled. By HSE06's own states, at +3, +1, 0, −1, −2 and −3, (+3/+1) lies 1.16 eV above the valence-band top, the metastable (−2/−3) lies 1.49 eV above the valence-band top and (+1/−3) lies 1.64 eV above the valence-band top."]}, "run_times": {"this_property": ["Our DFT code, r²SCAN single point (20 atoms, 36 k-points): 13 s on 4 vCPUs (AMD EPYC).", "Our DFT code, HSE06 single point with band energies (20 atoms, 24 k-points, bands at 1 k-point): 56 s on 16 vCPUs (AMD EPYC).", "Our DFT code, r²SCAN single point with band energies (20 atoms, 72 k-points, bands at 4 k-points): 20 s on 4 vCPUs (AMD EPYC).", "Our DFT code, r²SCAN DFPT Γ-point phonons, permittivity and Born charges with their ground state (20 atoms, 36 k-points, further k-points of its own for the field's response): 42 s on 16 vCPUs (AMD EPYC).", "pydefect, finite-size charge corrections, 76 runs: 2 to 5 s each on 4 vCPUs, summing to 3.5 min.", "Its runs, timed or not, include those on the perfect crystal, and the semilocal search for the defect's structures."]}}